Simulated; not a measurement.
{"series": "A radical breaks one of a surface atom's bonds (the etchant: F; the surface: Si(111), with one Cl on each top Si atom; the site: 1; the atom's end groups at first: Cl; the atom that the radical attacks: the reacting one; the kind of bond: one to the solid; the earlier steps' gas: Cl₂)", "what_changes": "the number of earlier steps on that atom", "about": "These values are gathered from the members' own records, and the series may have further members that aren't given here. A pair of members is compared in the methods that have both. The methods disagree on it if two put it in opposite orders, each by more than any stated margin, and it's otherwise too close to tell if one is within that margin. Signs are counted likewise. A percentage is null where the mean size is within the margin. Agreement between methods doesn't show that they're right.", "quantities": [{"quantity": "the adsorption energy, in eV", "methods_and_checks": [{"for": ["0, (*Si)₃SiCl, bond to *Si (a back bond)"], "about": "Plane-wave PAW DFT on slabs in the DFT code, with no zero-point terms. A learned potential proposed the structures, r²SCAN+rVV10 converged them, and any other method is a single point on those. For five abstractions of H from silanes and germane by H or Br atoms in the gas, whose measured activation energies are 0.03 to 0.22 eV, r²SCAN+rVV10 and HSE06-D3(BJ) gave no barrier, and CCSD(T) on r²SCAN+rVV10's paths was 67% too low, so all missed our mark. The highest step of one atom's removal didn't predict the measured activation energies of eight whole etches of Si and SiO₂, and missed our mark. Three of those, all by halogens or their atoms, had a stage for which no path to a stable product was found, and the other five were off by 0.8 eV on average (about 80%). RPBE has no dispersion term, so can put a state that dispersion binds, as it does a large adsorbed molecule, far too high. The methods' agreement is therefore also counted without it."}, {"for": ["1, (*Si)₂SiCl₂, bond to *Si (a back bond)"], "about": "Plane-wave PAW DFT on slabs in the DFT code, with no zero-point terms. A learned potential proposed the structures, r²SCAN+rVV10 converged them, and any other method is a single point on those. For five abstractions of H from silanes and germane by H or Br atoms in the gas, whose measured activation energies are 0.03 to 0.22 eV, r²SCAN+rVV10 and HSE06-D3(BJ) gave no barrier, and CCSD(T) on r²SCAN+rVV10's paths was 67% too low, so all missed our mark. The highest step of one atom's removal didn't predict the measured activation energies of eight whole etches of Si and SiO₂, and missed our mark. Three of those, all by halogens or their atoms, had a stage for which no path to a stable product was found, and the other five were off by 0.8 eV on average (about 80%). RPBE has no dispersion term, so can put a state that dispersion binds, as it does a large adsorbed molecule, far too high. The methods' agreement is therefore also counted without it. A value “on a cluster” is a hybrid's on the slab, corrected to the named method on a cluster that is cut from it, and so isn't independent of that hybrid's."}], "members": [{"member": "0, (*Si)₃SiCl, bond to *Si (a back bond)", "note": "Its own record lists a doubt. A search for the etchant's first reaction there has a record of its own. One of its states has partly filled levels, and so no true spin state. It rests on a state in which the gas has taken part of an electron from the slab with no covalent bond, which semilocal DFT probably puts too low.", "r²SCAN+rVV10": -0.5, "HSE06-D3(BJ)": -0.26, "rev-vdW-DF2": -0.87, "RPBE": -0.54}, {"member": "1, (*Si)₂SiCl₂, bond to *Si (a back bond)", "note": "Its own record lists a doubt. A search for the etchant's first reaction there has a record of its own. One of its states has partly filled levels, and so no true spin state. In the surface before the step Cl74 lies 2.2 Å under Si46, where it may not get directly from the gas. Its layer is crowded, and the value includes that strain or its relief. In its product one of the surface's halogens bridges two atoms.", "r²SCAN+rVV10": -0.51, "CCSD(T) on a cluster": -0.16, "HSE06-D3(BJ)": -0.27, "rev-vdW-DF2": -0.86, "RPBE": -0.53, "ωB97M-V on a cluster": -0.18}], "agreement": {"margin": 0.03, "all methods but RPBE and CCSD(T) on a cluster and ωB97M-V on a cluster": {"on_each_member's_sign": {"agree": 2, "disagree": 0}, "on_each_pair's_order": {"agree": 0, "disagree": 0, "too_close_to_tell": 1}}, "all methods": {"on_each_member's_sign": {"agree": 2, "disagree": 0}, "on_each_pair's_order": {"agree": 0, "disagree": 0, "too_close_to_tell": 1}}, "HSE06-D3(BJ) against r²SCAN+rVV10": {"on_each_member's_sign": {"agree": 2, "disagree": 0}, "on_each_pair's_order": {"agree": 0, "disagree": 0, "too_close_to_tell": 1}, "mean_difference": 0.24, "mean_absolute_difference_as_percent_of_the_mean_size": 47.5, "mean_absolute_difference_in_changes_between_members_as_percent_of_their_mean_size": null}, "rev-vdW-DF2 against r²SCAN+rVV10": {"on_each_member's_sign": {"agree": 2, "disagree": 0}, "on_each_pair's_order": {"agree": 0, "disagree": 0, "too_close_to_tell": 1}, "mean_difference": -0.36, "mean_absolute_difference_as_percent_of_the_mean_size": 71.3, "mean_absolute_difference_in_changes_between_members_as_percent_of_their_mean_size": null}, "RPBE against r²SCAN+rVV10": {"on_each_member's_sign": {"agree": 2, "disagree": 0}, "on_each_pair's_order": {"agree": 0, "disagree": 0, "too_close_to_tell": 1}, "mean_difference": -0.03, "mean_absolute_difference_as_percent_of_the_mean_size": 5.9, "mean_absolute_difference_in_changes_between_members_as_percent_of_their_mean_size": null}}}, {"quantity": "the reaction energy, in eV", "methods_and_checks": [{"for": ["0, (*Si)₃SiCl, bond to *Si (a back bond)"], "about": "Plane-wave PAW DFT on slabs in the DFT code, with no zero-point terms. A learned potential proposed the structures, r²SCAN+rVV10 converged them, and any other method is a single point on those. For five abstractions of H from silanes and germane by H or Br atoms in the gas, whose measured activation energies are 0.03 to 0.22 eV, r²SCAN+rVV10 and HSE06-D3(BJ) gave no barrier, and CCSD(T) on r²SCAN+rVV10's paths was 67% too low, so all missed our mark. The highest step of one atom's removal didn't predict the measured activation energies of eight whole etches of Si and SiO₂, and missed our mark. Three of those, all by halogens or their atoms, had a stage for which no path to a stable product was found, and the other five were off by 0.8 eV on average (about 80%). RPBE has no dispersion term, so can put a state that dispersion binds, as it does a large adsorbed molecule, far too high. The methods' agreement is therefore also counted without it."}, {"for": ["1, (*Si)₂SiCl₂, bond to *Si (a back bond)"], "about": "Plane-wave PAW DFT on slabs in the DFT code, with no zero-point terms. A learned potential proposed the structures, r²SCAN+rVV10 converged them, and any other method is a single point on those. For five abstractions of H from silanes and germane by H or Br atoms in the gas, whose measured activation energies are 0.03 to 0.22 eV, r²SCAN+rVV10 and HSE06-D3(BJ) gave no barrier, and CCSD(T) on r²SCAN+rVV10's paths was 67% too low, so all missed our mark. The highest step of one atom's removal didn't predict the measured activation energies of eight whole etches of Si and SiO₂, and missed our mark. Three of those, all by halogens or their atoms, had a stage for which no path to a stable product was found, and the other five were off by 0.8 eV on average (about 80%). RPBE has no dispersion term, so can put a state that dispersion binds, as it does a large adsorbed molecule, far too high. The methods' agreement is therefore also counted without it. A value “on a cluster” is a hybrid's on the slab, corrected to the named method on a cluster that is cut from it, and so isn't independent of that hybrid's."}], "members": [{"member": "0, (*Si)₃SiCl, bond to *Si (a back bond)", "note": "Its own record lists a doubt. A search for the etchant's first reaction there has a record of its own. One of its states has partly filled levels, and so no true spin state. It's to the lowest product found. The first search's product gives -2.43 eV in r²SCAN+rVV10.", "r²SCAN+rVV10": -2.8, "HSE06-D3(BJ)": -2.49, "rev-vdW-DF2": -2.95, "RPBE": -2.26}, {"member": "1, (*Si)₂SiCl₂, bond to *Si (a back bond)", "note": "Its own record lists a doubt. A search for the etchant's first reaction there has a record of its own. One of its states has partly filled levels, and so no true spin state. In the surface before the step Cl74 lies 2.2 Å under Si46, where it may not get directly from the gas. Its layer is crowded, and the value includes that strain or its relief. It's to the lowest product found. The path's own is -4.67 eV in r²SCAN+rVV10. In the lowest product Cl74 bridges Si37 and Si45, which the equation doesn't show.", "r²SCAN+rVV10": -5.04, "HSE06-D3(BJ)": -4.5, "rev-vdW-DF2": -5.11, "RPBE": -4.75}], "agreement": {"margin": 0.03, "all methods but RPBE": {"on_each_member's_sign": {"agree": 2, "disagree": 0}, "on_each_pair's_order": {"agree": 1, "disagree": 0}}, "all methods": {"on_each_member's_sign": {"agree": 2, "disagree": 0}, "on_each_pair's_order": {"agree": 1, "disagree": 0}}, "HSE06-D3(BJ) against r²SCAN+rVV10": {"on_each_member's_sign": {"agree": 2, "disagree": 0}, "on_each_pair's_order": {"agree": 1, "disagree": 0}, "mean_difference": 0.425, "mean_absolute_difference_as_percent_of_the_mean_size": 10.8, "mean_absolute_difference_in_changes_between_members_as_percent_of_their_mean_size": 10.3}, "rev-vdW-DF2 against r²SCAN+rVV10": {"on_each_member's_sign": {"agree": 2, "disagree": 0}, "on_each_pair's_order": {"agree": 1, "disagree": 0}, "mean_difference": -0.11, "mean_absolute_difference_as_percent_of_the_mean_size": 2.8, "mean_absolute_difference_in_changes_between_members_as_percent_of_their_mean_size": 3.6}, "RPBE against r²SCAN+rVV10": {"on_each_member's_sign": {"agree": 2, "disagree": 0}, "on_each_pair's_order": {"agree": 1, "disagree": 0}, "mean_difference": 0.415, "mean_absolute_difference_as_percent_of_the_mean_size": 10.6, "mean_absolute_difference_in_changes_between_members_as_percent_of_their_mean_size": 11.2}}}]}